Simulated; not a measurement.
{"formula": "La4CoGa", "space_group": "C2/c", "property": "magnetic moments under pressure", "method": {"name": "r²SCAN, from cells of slightly less and more volume with the shape and atoms relaxed, at 0 K", "program": "dft", "known_error": "In our tests of r²SCAN on three strongly magnetic metals, the net moment's fall with pressure was within 12% of the measured one in two of them, but three times too small in YFe₂, and in 29 crystals whose d ln m/d ln V was 1 or more, another meta-GGA found no magnetic order in half, and typically differed by a factor of two in the rest."}, "notes": ["The remaining notes are on the crystal's structure and ground state.", "r²SCAN puts the magnetic metals Cr, Fe and Co too low in energy beside many of their compounds, so one that has been made can seem unstable, most of all where that element is among its competing phases.", "r²SCAN can give a metal moments that are too large, or that the real one lacks, and can choose the wrong order."], "caution": "Some of these results are doubtful; see the notes after them.", "values": {"log_moment_slope_with_log_volume": null, "hydrostatic_bulk_modulus_GPa": 23.9}, "structure": {"cell": {"a": 8.966, "b": 14.313, "c": 6.35, "beta": 120.17}, "sites": [["La", "8f", 0.1202, 0.187, 0.0847], ["La", "8f", 0.2298, 0.4385, 0.3292], ["Co", "4e", 0, 0.0086, 0.25], ["Ga", "4e", 0, 0.6243, 0.25]], "relaxed_in": "r²SCAN", "starting_structure": "a calculated one from the Alexandria database"}, "ground_state": {"method": "r²SCAN", "program": "dft", "energy_above_hull_meV_per_atom": 57, "magnetic_order": "ferromagnetic"}, "notes_on_the_results": {"notes": ["With 2% less and more volume (steps of 0.02 in ln V), and the shape and atoms relaxed, in the same magnetic order, the pressure changes by +0.53 and −0.43 GPa, which is a bulk modulus of 23.9 GPa. Each 1% of volume changes a by 0.33%, b by 0.36% and c by 0.47%, and the angles too.", "The integral of the spin density's size, which is 0.35 μB per atom, changes by −10.10% when squeezed and by +18.76% when stretched. Those make no single slope, as where the spin state changes. The squeezed side alone gives a d ln m/d ln V of 5.05 and the stretched side 9.38, and neither counts as a result."]}, "run_times": {"this_property": ["r²SCAN relaxation in a fixed cell, 9 runs (12 atoms, 288 k-points, spin-polarised): from 87 s (2 steps) to 6.0 min (6 steps) on 16 vCPUs (AMD EPYC), summing to 31 min."]}}